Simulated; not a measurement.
{"material": "amorphous In₈₄W₁₆ oxide", "family": "amorphous oxide semiconductors", "design": {"base": "In", "second": "W", "second_percent": 16, "third": null, "third_percent": 0, "fourth": null, "fourth_percent": 0}, "nominal_atomic_percent": {"In": 30.66, "O": 63.5, "W": 5.84}, "method": "One cell of this glass, which learned potentials quenched from the melt and DFT then relaxed. One cell's values scatter about the glass's. Springs kept the hot anions from pairing. So fast a quench leaves more disorder than a real glass has, and the composition may really crystallise or unmix. VASP then calculated the cells in r²SCAN+rVV10 at one k-point, without spin. A cell counts as relaxed if no force is over 0.15 eV/Å. A learned potential proposes how the ions follow a strain or a field, and directions in which it slides are pinned. That can leave one cell's modulus a fifth too high. The moduli are Voigt's averages, an upper bound. Neighbours are counted within 1.32 times the cation's usual distance to its three nearest anions, and their means are over the cations. The mean bond length averages each kind of bond's median. The formation energy is from the elements' crystals and molecules, whose runs had their own cutoff and k-meshes, with no correction. The electrons' responses are plain r²SCAN's. The spectrum is of independent electrons on a finer mesh, with the empty bands raised by HSE06's shift. Tauc's line is fitted where α is 30,000 to 200,000 per cm, and no gap is given where it ends well below the cells' lowest transitions. The index is at 633 nm, from ε∞ in a finite field, with that spectrum's dispersion.", "check_against_measurements": {"summary": "Against measurements on dense films and bulk glasses of oxides and oxynitrides, this method's mean error, and its root-mean-square error in a change, were: density 1% low and 5% (45 cases); Young's modulus 18% low and 21% (29 cases); index 1% high and 3% (34 cases); dielectric constant κ 3% low and 37% (76 cases); Tauc gap 13% low and 23% (31 cases, and 1 with no value). Over amorphous materials of all sorts, they were 1% high and 2% for 50 bond lengths, and 1% high and 13% for 53 coordination numbers. No formation energy or thermal conductivity was compared.", "properties": {"density": {"bar": "met", "least_change_taken_as_resolved": "12%"}, "Young's modulus": {"bar": "missed, with an error in a change of 21% (23% among films), against a bar of 11% and 64% for predicting no change", "least_change_taken_as_resolved": "26%"}, "refractive index": {"bar": "missed, with an error in a change of 4.1% among films, against a bar of 3.5% and 19% for predicting no change", "least_change_taken_as_resolved": "7%"}, "dielectric constant κ": {"bar": "missed, with an error in a change of 37% (45% among films), against a bar of 15% and 90% for predicting no change", "least_change_taken_as_resolved": "57%"}, "mean bond length": {"bar": "missed, with an error in a change of 2.7% among films, against a bar of 2% and 22% for predicting no change", "least_change_taken_as_resolved": "4%"}, "mean coordination number": {"bar": "missed, with an error in a change of 13% (15% among films), against a bar of 10% and 69% for predicting no change", "least_change_taken_as_resolved": "17%"}}}, "atoms_in_the_cell": {"In": 32, "O": 66, "W": 6}, "density_g_per_cm3": 7.138, "youngs_modulus_gpa": 118.984, "mean_coordination": 5.789, "mean_bond_length_angstrom": 2.133, "formation_energy_ev_per_atom": -1.921, "bulk_modulus_gpa": 110.232, "shear_modulus_gpa": 45.066, "failures": [], "structure_from_the_learned_potential": {"cubic_cell_side_angstrom": 11.106, "positions_angstrom": {"In": [[6.149, 6.403, 0.203], [2.268, 11.038, 4.441], [4.782, 9.464, 0.354], [10.136, 6.248, 4.463], [4.578, 9.182, 5.979], [8.248, 3.672, 10.813], [1.72, 7.81, 3.647], [7.573, 4.668, 3.667], [3.37, 4.97, 10.153], [10.021, 6.535, 1.306], [10.626, 10.394, 2.362], [8.004, 9.03, 1.044], [5.043, 1.761, 4.887], [0.493, 3.652, 10.831], [4.35, 7.659, 8.767], [4.97, 7.424, 3.338], [1.252, 6.626, 7.405], [2.169, 5.033, 2.257], [9.629, 4.118, 7.078], [4.647, 0.547, 7.789], [4.085, 5.368, 5.61], [7.862, 1.31, 2.958], [1.724, 10.216, 8.256], [5.15, 3.936, 2.123], [10.872, 1.103, 6.38], [6.076, 4.044, 8.195], [7.676, 0.898, 6.759], [10.774, 9.065, 5.982], [7.39, 9.496, 8.803], [7.857, 9.671, 4.681], [7.38, 6.846, 6.272], [9.263, 6.488, 9.339]], "O": [[2.683, 1.35, 7.986], [4.888, 2.06, 0.928], [8.166, 0.629, 8.867], [0.658, 7.194, 5.409], [5.956, 8.081, 1.62], [3.155, 6.192, 3.774], [3.601, 3.087, 5.951], [8.142, 4.561, 8.746], [1.415, 0.551, 2.307], [3.633, 7.852, 10.893], [6.368, 10.227, 7.136], [9.936, 8.57, 1.707], [3.769, 0.96, 3.315], [1.179, 10.711, 6.275], [8.54, 5.242, 5.562], [2.367, 6.789, 9.199], [4.045, 3.587, 8.622], [8.952, 3.187, 3.194], [3.732, 9.665, 8.068], [9.9, 2.358, 10.101], [1.717, 3.924, 9.155], [3.484, 11.012, 0.745], [6.252, 8.225, 4.954], [5.953, 5.295, 6.547], [6.527, 2.708, 9.9], [0.425, 3.406, 2.12], [0.452, 6.209, 2.815], [9.914, 4.894, 11.054], [6.444, 10.728, 0.782], [11.034, 7.286, 10.489], [9.316, 10.648, 6.091], [5.332, 0.34, 9.728], [8.175, 7.092, 11.095], [5.952, 2.088, 7.001], [10.538, 5.734, 7.874], [1.668, 5.418, 0.301], [8.785, 9.899, 10.325], [8.728, 6.202, 2.925], [7.814, 1.731, 0.786], [0.9, 1.793, 4.593], [5.281, 5.802, 9.464], [4.031, 0.094, 5.77], [5.621, 5.452, 3.747], [5.925, 8.56, 9.916], [6.959, 4.596, 1.117], [8.067, 7.671, 8.04], [4.287, 5.409, 0.962], [9.967, 1.043, 3.364], [3.535, 8.932, 4.045], [2.037, 2.276, 0.285], [10.966, 0.211, 8.686], [6.93, 0.508, 4.734], [0.665, 2.863, 7.161], [10.497, 0.194, 0.435], [0.649, 9.617, 3.97], [3.173, 3.228, 2.483], [2.362, 4.998, 6.781], [9.038, 8.019, 5.257], [10.83, 4.153, 4.793], [8.281, 10.295, 2.738], [1.723, 8.114, 1.484], [9.172, 2.287, 6.364], [1.575, 9.491, 10.246], [6.289, 2.813, 3.508], [0.524, 8.546, 7.796], [3.978, 7.309, 6.695]], "W": [[9.741, 0.492, 9.954], [1.656, 7.828, 10.833], [6.152, 1.293, 11.034], [2.854, 1.356, 1.617], [2.454, 3.171, 7.536], [10.778, 2.789, 3.608]]}}, "structure_relaxed_by_dft": {"cubic_cell_side_angstrom": 11.071, "positions_angstrom": {"In": [[6.128, 6.369, 0.205], [2.27, 11.005, 4.444], [4.775, 9.427, 0.342], [10.124, 6.213, 4.459], [4.55, 9.146, 5.972], [8.247, 3.672, 10.807], [1.724, 7.794, 3.63], [7.581, 4.656, 3.584], [3.354, 4.941, 10.105], [10.027, 6.53, 1.304], [10.588, 10.38, 2.377], [8.0, 8.994, 1.022], [5.034, 1.759, 4.878], [0.503, 3.632, 10.801], [4.332, 7.622, 8.722], [4.97, 7.402, 3.334], [1.255, 6.628, 7.378], [2.191, 5.018, 2.24], [9.606, 4.083, 7.094], [4.578, 0.548, 7.769], [4.072, 5.319, 5.575], [7.841, 1.313, 2.957], [1.669, 10.211, 8.248], [5.154, 3.886, 2.102], [10.797, 1.105, 6.305], [6.054, 4.033, 8.177], [7.619, 0.883, 6.796], [10.723, 9.037, 5.973], [7.396, 9.419, 8.775], [7.821, 9.646, 4.672], [7.367, 6.788, 6.226], [9.255, 6.468, 9.311]], "O": [[2.608, 1.345, 7.953], [4.969, 1.947, 1.008], [7.975, 0.715, 9.044], [0.669, 7.191, 5.393], [5.944, 8.053, 1.614], [3.158, 6.179, 3.757], [3.57, 3.059, 5.912], [8.132, 4.543, 8.727], [1.369, 0.636, 2.261], [3.636, 7.797, 10.88], [6.329, 10.203, 7.166], [9.929, 8.564, 1.694], [3.774, 0.934, 3.306], [1.143, 10.68, 6.26], [8.536, 5.183, 5.525], [2.367, 6.767, 9.161], [3.998, 3.583, 8.557], [8.983, 3.176, 3.088], [3.675, 9.617, 8.029], [9.887, 2.393, 10.058], [1.671, 3.941, 9.096], [3.455, 10.92, 0.789], [6.226, 8.202, 4.953], [5.935, 5.259, 6.519], [6.435, 2.812, 9.942], [0.458, 3.39, 2.049], [0.472, 6.18, 2.815], [9.905, 4.904, 11.025], [6.519, 10.629, 0.631], [10.999, 7.288, 10.446], [9.237, 10.591, 6.151], [5.151, 0.419, 9.727], [8.138, 7.075, 11.051], [5.914, 2.085, 7.008], [10.508, 5.73, 7.825], [1.668, 5.436, 0.293], [8.846, 9.812, 10.232], [8.722, 6.221, 2.91], [7.856, 1.708, 0.765], [0.953, 1.783, 4.575], [5.274, 5.777, 9.424], [4.018, 0.093, 5.76], [5.62, 5.43, 3.723], [5.89, 8.534, 9.854], [6.974, 4.593, 1.169], [8.046, 7.611, 7.993], [4.284, 5.354, 0.941], [9.925, 1.014, 3.5], [3.526, 8.924, 4.036], [2.156, 2.311, 0.235], [10.85, 0.238, 8.648], [6.896, 0.505, 4.743], [0.589, 2.869, 7.128], [10.444, 0.233, 0.466], [0.655, 9.602, 3.955], [3.188, 3.205, 2.501], [2.321, 4.975, 6.717], [9.011, 7.991, 5.22], [10.832, 4.115, 4.739], [8.232, 10.272, 2.724], [1.708, 8.102, 1.49], [9.086, 2.271, 6.374], [1.597, 9.474, 10.218], [6.305, 2.8, 3.513], [0.475, 8.527, 7.802], [3.947, 7.26, 6.654]], "W": [[9.667, 0.51, 9.961], [1.665, 7.797, 10.801], [6.188, 1.271, 10.939], [2.875, 1.35, 1.61], [2.396, 3.168, 7.493], [10.791, 2.764, 3.556]]}}, "run_times": ["melt and quench on the learned potential PET-MAD-S 1.6 (with VASP's single points, to correct its pressure), 6 runs (99 to 104 atoms): 1,986 to 6,289 s each on 16 vCPUs (AMD EPYC, Intel Xeon).", "r²SCAN+rVV10 relaxation in VASP, 6 runs (99 to 104 atoms): 562 to 5,550 s each on 16 vCPUs (AMD EPYC, Intel Xeon).", "r²SCAN response to a field in VASP, 4 runs (99 to 104 atoms): 1,486 to 4,901 s each on 16 vCPUs (AMD EPYC, Intel Xeon).", "r²SCAN+rVV10 force constants in VASP, 4 runs (99 to 104 atoms): 790 to 7,116 s each on 16 vCPUs (AMD EPYC, Intel Xeon).", "r²SCAN+rVV10 elastic constants in VASP, 6 runs (99 to 104 atoms): 1,754 to 2,369 s each on 16 vCPUs (AMD EPYC, Intel Xeon).", "HSE06 levels in VASP, 4 runs (99 to 104 atoms): 316 to 584 s each on 16 vCPUs (AMD EPYC).", "r²SCAN optical spectrum in VASP, 4 runs (99 to 104 atoms): 1,367 to 2,607 s each on 16 vCPUs (AMD EPYC)."]}